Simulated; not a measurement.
{"formula": "KHf4CN4", "space_group": "R-3m", "property": "optical response and colour of a metal", "method": {"name": "r²SCAN", "program": "dft", "known_error": "In our tests on 21 metals, its reflectance near 633 nm missed the measured one by 4 percentage points in the median, but by 19 to 28 in copper, TiN and AuAl₂, and in an earlier test by 38 in VN."}, "notes": ["The spectrum is that of independent particles, without local fields or spin–orbit coupling. The free electrons' damping isn't calculated, but taken as 0.1 eV. The transitions between bands are smeared by 0.1 eV, and their lifetimes, which would smooth peaks and dips, are left out.", "A reflectance is a flat surface's at normal incidence, and the colour is that of its mirror reflection in daylight. They and ε are means over polarisations. The film is free-standing and has that mean ε, and the sunlight is AM1.5G. The sphere is far smaller than the wavelength, and a value for a range is a mean over photon energy. The dip is the lowest clear local minimum from 390 to 750 nm, and its place is only rough.", "The lowest plasmon is taken as the first energy at which ε₁ rises through zero with an ε₂ under 2, or under 5 if that zero is sharp. The strongest peak of energy loss can lie far higher."], "values": {"unscreened_plasma_energy_of_free_electrons_eV": 3.38, "least_unscreened_plasma_energy_over_polarisations_eV": 0.23, "polarisation_of_plasmon_and_onset": "across c", "lowest_plasmon_eV": 1.22, "interband_onset_eV": 1.29, "width_of_clear_window_above_plasmon_eV": 0.06, "reflectance_percent": {"450 nm": 21, "550 nm": 25, "633 nm": 28, "650 nm": 29}, "permittivity_at_633_nm": {"ε1": 1.6, "ε2": 5.0}, "dip_in_reflectance": {"wavelength_nm": 480, "reflectance_percent": 21}, "interband_ε2": {"0.5 eV": 0.0, "0.75 eV": 0.0, "1 eV": 0.01, "1.25 eV": 1.7, "1.5 eV": 10, "2 eV": 4.1, "3 eV": 3.1, "5 eV": 6.0}, "colour_CIELAB": {"L*": 58, "a*": 2, "b*": 8, "C*": 9}, "sunlight_absorbed_by_an_opaque_piece_percent": 64, "daylight_through_a_10_nm_film_percent": 63, "width_of_hyperbolic_range_eV": 0.87, "absorption_of_a_small_sphere_in_water_um2_per_um3": {"400 to 700 nm": 12, "700 to 1350 nm": 13}, "mean_interband_ε2_from_800_to_2500_nm": 2.0}, "structure": {"cell": {"a": 3.248, "c": 43.108}, "sites": [["K", "3a", 0, 0, 0], ["Hf", "6c", 0, 0, 0.1967], ["Hf", "6c", 0, 0, 0.4055], ["C", "3b", 0, 0, 0.5], ["N", "6c", 0, 0, 0.1051], ["N", "6c", 0, 0, 0.2837]], "relaxed_in": "r²SCAN", "starting_structure": "a calculated one, made by putting other elements into a structure from the Materials Project or the Crystallography Open Database and relaxing it with the learned potential PET-OMat"}, "ground_state": {"method": "r²SCAN", "program": "dft", "energy_above_hull_meV_per_atom": 6, "magnetic_order": "none"}, "notes_on_the_results": {"notes": ["The free electrons' plasma energy is 3.38 eV (4.1 across c and 0.2 along c). The plasmon is given for light polarised across c, where the crystal conducts best. With the transitions between bands, the lowest plasmon lies at 1.22 eV, where that polarisation's ε₁ rises through zero and ε₂, with the free electrons' part, is 1.3. By axis, the lowest plasmons are: 1.22 eV across c and none under 8 eV (a zero at 2.20 eV is too damped) along c.", "Up to 8 eV, the mean ε₂ of the transitions between bands has local peaks of 11 at 1.6 eV and 5.2 at 2.4 eV. For light polarised across c, the ε₂ of the transitions between bands first reaches 1 at 1.29 eV. It stays under 1 from the plasmon up to 1.29 eV, which is a clear window of 0.06 eV, less than the transitions are smeared by.", "At 633 nm, by axis, ε is 4.5 + 2.1i across c and −4.2 + 11i along c. Depending on the polarisation, it reflects 16% across c and 53% along c, a contrast of 37 points.", "Between 0.5 and 5 eV, a small sphere of it in water absorbs with its most prominent peak at 1.10 eV, where its cross-section for each volume is 60 μm² per μm³ and ε is −3.6 + 1.3i for the polarisation that absorbs most. The sphere's plasmon needs ε₁ near −3.5 and a small ε₂.", "From 0.3 eV, the lowest energy that is looked at, to 1.17 eV the crystal is hyperbolic: ε₁ is negative for one polarisation and positive for another, and in both larger in size than ε₂. The loss matters least at 0.76 eV, where ε is −20 + 3.8i across c and 15 + 0.01i along c. Its upper end is set by the negative ε₁, and just beyond it ε is −1.2 + 1.2i across c."]}, "run_times": {"this_property": ["r²SCAN single point with independent-particle optics (10 atoms, 484 k-points, 131 bands, k·p interpolation between the k-points): 92 s on 4 vCPUs (Intel Xeon)."]}}